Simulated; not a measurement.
{"series": "Ga adatoms on faces of Ru", "what_changes": "the face", "about": "These values are gathered from the members' own records, and the series may have further members that aren't given here. A pair of members is compared in the methods that have both. The methods disagree on it if two put it in opposite orders, each by more than any stated margin, and it's otherwise too close to tell if one is within that margin. Signs are counted likewise. A percentage is null where the mean size is within the margin. Agreement between methods doesn't show that they're right.", "quantities": [{"quantity": "barrier for hopping, in the easiest direction, in eV", "methods_and_checks": ["Plane-wave PAW in the DFT code. Sites and paths were searched on a learned potential that was corrected to each member's first method, and were converged in every semilocal one, while any hybrid's values are single points. A barrier for hopping is the highest saddle on the lowest route that was found from the adatom's lowest site to a copy of it, less that site's energy. On flat faces, mostly of metals, r²SCAN+rVV10's barriers have a median error of 26% against 87 measurements, which misses our mark of 20%."], "members": [{"member": "Ru(0001)", "note": "Its own record lists a doubt.", "r²SCAN+rVV10": 0.169, "PBEsol": 0.153, "RPBE": 0.124}, {"member": "Ru(10-10)", "note": "Its own record lists a doubt.", "PBEsol": 0.358, "r²SCAN+rVV10": 0.412, "RPBE": 0.321}], "agreement": {"margin": 0.02, "all methods": {"on_each_member's_sign": {"agree": 2, "disagree": 0}, "on_each_pair's_order": {"agree": 1, "disagree": 0}}, "PBEsol against r²SCAN+rVV10": {"on_each_member's_sign": {"agree": 2, "disagree": 0}, "on_each_pair's_order": {"agree": 1, "disagree": 0}, "mean_difference": -0.035, "mean_absolute_difference_as_percent_of_the_mean_size": 12.0, "mean_absolute_difference_in_changes_between_members_as_percent_of_their_mean_size": 15.6}, "RPBE against r²SCAN+rVV10": {"on_each_member's_sign": {"agree": 2, "disagree": 0}, "on_each_pair's_order": {"agree": 1, "disagree": 0}, "mean_difference": -0.068, "mean_absolute_difference_as_percent_of_the_mean_size": 23.4, "mean_absolute_difference_in_changes_between_members_as_percent_of_their_mean_size": 18.9}}}, {"quantity": "adsorption energy, in eV", "methods_and_checks": ["Plane-wave PAW in the DFT code. Sites and paths were searched on a learned potential that was corrected to each member's first method, and were converged in every semilocal one, while any hybrid's values are single points. An adsorption energy is from the clean slab and the free atom, and is negative where the atom binds. Against 26 measured adsorption energies of metal atoms, nearly all on metals, r²SCAN+rVV10's median error is 26% (0.53 eV; always guessing the measured median gives 15%), and it binds too strongly in 21. That misses our mark of 10%."], "members": [{"member": "Ru(0001)", "note": "Its own record lists a doubt.", "r²SCAN+rVV10": -3.937, "PBEsol": -3.949, "RPBE": -3.1}, {"member": "Ru(10-10)", "note": "Its own record lists a doubt.", "PBEsol": -4.459, "r²SCAN+rVV10": -4.437, "RPBE": -3.525}], "agreement": {"margin": 0.02, "all methods": {"on_each_member's_sign": {"agree": 2, "disagree": 0}, "on_each_pair's_order": {"agree": 1, "disagree": 0}}, "PBEsol against r²SCAN+rVV10": {"on_each_member's_sign": {"agree": 2, "disagree": 0}, "on_each_pair's_order": {"agree": 1, "disagree": 0}, "mean_difference": -0.017, "mean_absolute_difference_as_percent_of_the_mean_size": 0.4, "mean_absolute_difference_in_changes_between_members_as_percent_of_their_mean_size": 2.0}, "RPBE against r²SCAN+rVV10": {"on_each_member's_sign": {"agree": 2, "disagree": 0}, "on_each_pair's_order": {"agree": 1, "disagree": 0}, "mean_difference": 0.875, "mean_absolute_difference_as_percent_of_the_mean_size": 20.9, "mean_absolute_difference_in_changes_between_members_as_percent_of_their_mean_size": 15.0}}}]}